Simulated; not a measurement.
{"formula": "C18H20Ag2N4O6S2", "space_group": "P-1", "property": "effective masses", "method": {"name": "r²SCAN+rVV10 without spin–orbit coupling or phonons, as the bare bands' conductivity masses, averaged over each edge's carriers at 300 K", "program": "The DFT code and BoltzTraP2 26.3.1"}, "notes": ["A carrier's mass is the harmonic mean over directions.", "The distance to the next band is the least at one k-point, among the states within 0.1 eV of the edge.", "A density-of-states mass gives the effective density of states at 300 K, and can lie under the conductivity mass where a band isn't parabolic.", "Values are capped at 50 mₑ. A heavier mass is only rough, and the interpolation's noise can make it far too light.", "Coordinates of k are in the reciprocal axes of the conventional cell.", "The remaining notes are on the crystal's structure and ground state.", "r²SCAN+rVV10 puts Cu's and Ag's filled d levels too high, so such a compound's gap is typically 0.6 to 1.1 eV too narrow, and can close."], "caution": "Some of these results are doubtful; see the notes after them.", "values": {"electron_mass_mₑ": 15, "electron_masses_by_direction_mₑ": {"at 16° from [1−10]": 7.9, "at 18° from [110]": 13, "normal to the ab plane": "over 50"}, "electron_density_of_states_mass_mₑ": 13, "effective_density_of_conduction_states_at_300_K_per_cm3": 1.1e+21, "conduction_bottom_at": "near k = (−0.24, 0.06, 0.34)", "distance_to_the_next_conduction_band_eV": 0.01, "hole_mass_mₑ": "over 50", "hole_masses_by_direction_mₑ": {"at 20° from the normal to the ab plane": "over 50", "at 18° from a": "over 50", "at 23° from [11−1]": "over 50"}, "hole_density_of_states_mass_mₑ": 21, "effective_density_of_valence_states_at_300_K_per_cm3": 2.5e+21, "valence_top_at": "zone-boundary point k = (0, 0.5, 0)", "distance_to_the_next_valence_band_eV": 0.29}, "structure": {"cell": {"a": 7.318, "b": 7.599, "c": 9.796, "alpha": 109.76, "beta": 94, "gamma": 93.53}, "sites": [["Ag", "2i", 0.0564, 0.1066, 0.1651], ["C", "2i", 0.0562, 0.9345, 0.4453], ["C", "2i", 0.2182, 0.4858, 0.1552], ["C", "2i", 0.2073, 0.3715, 1.0086], ["C", "2i", 0.2458, 1.0229, 0.4403], ["C", "2i", 0.3278, 0.826, 0.9856], ["C", "2i", 0.3745, 0.4996, 0.2495], ["C", "2i", 0.3523, 0.2682, 0.9514], ["C", "2i", 0.4939, 0.721, 0.9544], ["C", "2i", 0.4858, 0.6074, 0.8092], ["O", "2i", 0.1547, 0.4775, 0.6661], ["O", "2i", 0.3039, 0.9309, 0.1096], ["O", "2i", 0.328, 0.732, 0.6158], ["N", "2i", 0.2099, 0.7947, 0.8657], ["N", "2i", 0.235, 0.1819, 0.3868], ["H", "2i", 0.0188, 0.1086, 0.664], ["H", "2i", 0.0724, 0.8069, 0.4709], ["H", "2i", 0.1029, 0.562, 0.1987], ["H", "2i", 0.0833, 0.3614, 0.9382], ["H", "2i", 0.1935, 0.2938, 0.4658], ["H", "2i", 0.3235, 0.9204, 0.3657], ["H", "2i", 0.3217, 0.0669, 0.549], ["H", "2i", 0.3816, 0.5856, 0.3639], ["H", "2i", 0.3639, 0.2206, 0.3687], ["H", "2i", 0.3444, 0.1783, 0.838], ["S", "2i", 0.282, 0.6446, 0.7208]], "relaxed_in": "r²SCAN+rVV10", "starting_structure": "a measured one from the Crystallography Open Database"}, "ground_state": {"method": "r²SCAN+rVV10", "program": "dft", "energy_above_hull_meV_per_atom": 240, "magnetic_order": "none"}, "notes_on_the_results": {"notes": ["Electrons, whose edge lies at a point near k = (−0.24, 0.06, 0.34): 7.86 mₑ at 16° from [1−10], 13.3 at 18° from [110] and 430 normal to the ab plane, with a harmonic mean of 14.7. Their density-of-states mass, with all bands and valleys, is 12.6 mₑ. At the edge's own wavevector, the next band lies 0.26 eV higher. Among the states within 0.1 eV of the edge, that vertical distance falls to about 0.01 eV.", "The valence band comes within 0.02 eV of its top at a point near k = (−0.24, 0.06, 0.34) too.", "Holes, whose edge lies at the zone-boundary point k = (0, 0.5, 0): 120 mₑ at 20° from the normal to the ab plane, 370 at 18° from a and 1800 at 23° from [11−1], with a harmonic mean of 260. Their band comes within 0.02 eV of that edge at a point near k = (−0.24, 0.06, 0.34), where the gap counts as direct. Their density-of-states mass, with all bands and valleys, is 21.5 mₑ. At the edge's own wavevector, the next band lies 0.32 eV lower. Among the states within 0.1 eV of the edge, that vertical distance falls to about 0.29 eV.", "The remaining notes are on the crystal's structure and ground state.", "Its volume ends 5% smaller than in the measured structure from which it began. The calculation leaves out thermal and zero-point expansion."], "on_the_method": {"known_error": "We have no test on bands as narrow as its electrons' and holes', whose masses depend strongly on the functional, and whose real carriers often hop as small polarons."}}, "run_times": {"this_property": ["r²SCAN+rVV10 single point with band energies, 6 runs (52 atoms, 24 k-points): from 10 s (bands at 1 k-point) to 49 s (bands at 320 k-points) on 16 vCPUs (AMD EPYC), summing to 3.1 min.", "BoltzTraP2, band interpolation and Boltzmann transport (52 atoms, 4 bands, 340 irreducible k-points): 4 s on 4 vCPUs (Intel Xeon).", "Together these used 51 vCPU-minutes."]}}